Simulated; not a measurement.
{"formula": "YRhZnSi2", "space_group": "I-4m2", "property": "Bader charges", "method": {"name": "r²SCAN, with Bader's analysis of the density", "program": "our DFT code", "known_error": "In our tests on over 100 crystals, our DFT code's and VASP's mean charges of an element differed by 0.01 e in the median, and by about 0.3 e at most, in perchlorates, where our DFT code's match a calculation with all the electrons."}, "notes": ["A Bader charge is not an oxidation state: in a salt it's usually smaller, and in an alloy it also counts how the atoms share the space.", "Our own script averages the atoms' charges, and gives any maximum of the density on a bond between two like atoms of a non-metal or metalloid to those atoms.", "Electrons between the atoms, as in an electride, count as an atom's unless the density has a maximum there."], "values": {"mean_charges_e": {"Y": 1.7, "Rh": -1.07, "Zn": 0.18, "Si": -0.4}, "mean_basin_volumes_Å3": {"Y": 14.9, "Rh": 19.9, "Zn": 12.9, "Si": 17.1}}, "structure": {"cell": {"a": 3.974, "c": 10.384}, "sites": [["Y", "2a", 0, 0, 0], ["Rh", "2c", 0, 0.5, 0.25], ["Zn", "2d", 0, 0.5, 0.75], ["Si", "4e", 0, 0, 0.3867]], "relaxed_in": "r²SCAN", "starting_structure": "a calculated one from the Alexandria database"}, "ground_state": {"method": "r²SCAN", "program": "our DFT code", "energy_above_hull_meV_per_atom": 13, "magnetic_order": "none"}, "run_times": {"this_property": ["Our DFT code, r²SCAN single point with Bader charges (5 atoms, 1,125 k-points): 14 s on 4 vCPUs (AMD EPYC)."]}}